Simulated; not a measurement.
{"property": "capture of carriers at a defect's level", "host": "β-Ga₂O₃", "formula": "Ga2O3", "space_group": "C2/m", "defect": "N on a site of O next to S on a site of O", "symbol": "N_O–S_O", "level": "(+2/+1)", "lies_on": "site 1 of O's 3 kinds (3 Ga at a mean 1.91 Å in the crystal) and site 1 of O's 3 kinds (3 Ga at a mean 1.91 Å in the crystal)", "method": "Every value is calculated by DFT, and not measured, in our plane-wave PAW DFT code. Each is under its method's name: the screened hybrid HSE06; DD-r²SCAN, which is r²SCAN with a share of 1/ε∞ = 0.265 of unscreened exact exchange; the middle-range hybrid HISS; or plain r²SCAN, whose gap is too narrow. The cell has 170 sites, on r²SCAN's lattice, with one mean-value k-point and smooth cutoffs centred on 510 eV (HSE06 and HISS) and 540 eV (DD-r²SCAN and r²SCAN). Each charge's start came from a search of many sites, shapes and spins in r²SCAN and HSE06, on an earlier build. HSE06 relaxed those starts. To find two states that a downhill path joins, one charge's structure is then given the other charge and relaxed. Each method relaxed both states at those spins, and followed each along the line through the minima, with closed shells kept unpolarised. Lower electronic states were searched for at both minima's structures, and not at the other points. The points take a looser SCF tolerance than the default, which moved a test's energy by under 0.2 meV. Where the carrier leaves its orbital on the defect, the difference of the two curves is extended as a straight line. Levels have Kumagai and Oba's correction (Phys. Rev. B 89, 195205), and count from that method's own band edges. The ions beyond the cell are added, as a second vibration that a point charge displaces, to the relaxation energies, Huang–Rhys factors, light, barriers and cross-sections. Cross-sections follow Alkauskas, Yan and Van de Walle (Phys. Rev. B 90, 075202), on each method's anharmonic curves. All take HSE06's electron–phonon coupling with the bands within 26 meV of the edge, uncorrected for the cell's charge, and a point charge's Sommerfeld factor at HSE06's harmonic mean mass. That analysis is by our own code. There is no spin–orbit coupling, dispersion term, vibrational entropy or narrowing of the gap by vibrations.", "lab_check": {"result": "This kind missed most of the marks that were set before it was compared with measurements. Only its levels passed. The figures are HSE06's, mostly for Si, Ge and GaN, and no gate oxide or silicon nitride was checked.", "levels": "Passed in HSE06 and DD-r²SCAN, and missed in the other two. 55 of 57 were found, and missed by 0.13 eV on average (10% of the gap), and by up to 0.67. DD-r²SCAN's missed by 0.13, HISS's by 0.18 and r²SCAN's by 0.28. Differences within a host missed by 0.14 eV, which is 90% of their mean size, though those over 0.2 eV had the right sign in 93% of pairs. The only three in oxides (Ga₂O₃ and ZnO) were all about 0.4 eV too shallow (34 to 71% of their depth). HSE06's gaps of GaN and AlN are 8% too narrow, and the other hybrids' 5 to 16% too wide. Oxides' gaps may be further off.", "relaxation_energies": "Missed. 20 were too large by 0.17 eV on average (53% of the measured mean), as an offset and not a factor, and the other hybrids' were larger still. In GaN about 0.07 eV of that comes from how the measured ones are defined. Changes within a host were good to 28%, and those over 0.1 eV had the right sign in 96% of pairs. Ten phonon energies were 37% too low, largely as they leave out the ions beyond the cell.", "light": "Missed. All 16 energies were too low, by 0.45 eV on average (17%; DD-r²SCAN's missed by 12% and HISS's by 11%) and by up to 1.3 in ZnO, though changes over 0.2 eV within a host all had the right sign. Ten widths in GaN were within 11% on average, but their order was unreliable.", "cross_sections": "Missed badly. 30 of 44 got a value. The 16 that release under three times their relaxation energy were off by a median factor of 10, and by up to 10⁵. The other 14 were off by a median factor of about 6,000, and by up to 10¹⁰ or more, nearly all too low, as were all 7 at attractive centres.", "barriers": "Missed. The cross-sections' own had a value for only 11, which missed by 0.02 eV on average, or as much as their size. Of the 16 classical barriers on the curves, 8 were under 0.1 eV, and the rest were 0.12 to 2.3 eV. So a high barrier or a small cross-section here doesn't show that the real capture is slow."}, "known_error": "A random sample, of 69 levels of 25 defects, was repeated in HSE06 in a cell about twice as large, at one k-point. In gaps over 2 eV the levels moved by 0.3% of the gap on average, the relaxation energies by 1.5% of their mean and the barriers by 5% of theirs. In narrower gaps those were 1.3%, 7% and 27%, the last mostly in a few cases. Cross-sections typically moved under twofold, but at worst by over 10⁵ (in Ge). By the later, fuller set of those repeats, about one in nine distances between the minima, and one in seven Huang–Rhys factors, moved by 10% or more. Searching 26 crossings in all coordinates changed their barriers by about 20% of their mean, and lowered 5 by over 0.1 eV. In a small cell, VASP's HSE06 repeated 172 sums of the two relaxation energies to 0.3% of their mean in the wider gaps, and to 0.5% in the narrower. In one more it ended in another electronic state, and was 55% higher. A barrier that rests on an extended curve is rough. Searching 61 defects again, with three times the random moves, found a lower state at 7 of their 183 stable charges (4%).", "definitions": "Q is the mass-weighted distance along the straight line from the higher charge's minimum (x = 0) to the lower's (x = 1). A charge's relaxation energy is its energy at the other's structure above its own minimum. Its phonon energy is from the cell's curvature along Q about that minimum, and its Huang–Rhys factor counts the phonons in its relaxation. A barrier on the curves is the least classical energy at which the two states meet, with the carrier at its band's edge. Tunnelling or a crossing off the line can make a real activation energy far lower, and a repulsive centre's field adds to it. Marcus's is (released − λ)²/4λ, for the mean relaxation energy λ, where the two are within twofold. A capture is inverted if it releases more than the final charge's relaxation energy. Light's energies are vertical ones, between the level and that band's edge. They're given where they lie in the gap and both charges keep the carrier on the defect, and don't show that it glows. A width is at half height, for a Gaussian. It takes one vibration along the line for all those in the cell, and so is narrower than they would give wherever soft and stiff ones both take part. A cross-section is for direct capture by many phonons alone, into one final structure, and is the coefficient over √(3kT/m), with the density-of-states mass. It leaves out capture through excited or hydrogen-like states, other vibrations, Auger capture and light, so a real one can be far larger. The carrier is taken to be in its band, though many oxides trap holes by themselves. A host's atom between the sites, with an empty site beside it, has sometimes just swung aside by about 1 Å, with its bonds whole. A small v is a vacancy.", "notes_with_values_in_HSE06_unless_they_name_another_method": ["In this host HSE06 traps a hole with no defect, about 0.24 eV from its band's edge. So a defect binds one only by as much as its level is deeper than that.", "Some of these results are doubtful; see the notes after them."], "band_gap_eV": {"HSE06": 4.21, "DD-r²SCAN": 5.54, "HISS": 5.39, "r²SCAN": 3.02}, "level_above_valence_band_eV": {"HSE06": 1.78, "DD-r²SCAN": 2.54, "HISS": 2.43, "r²SCAN": 0.96}, "distance_between_the_minima_u½Å": {"HSE06": 3.42, "DD-r²SCAN": 3.22, "HISS": 3.03, "r²SCAN": 3.32}, "longest_move_of_an_atom_Å": {"HSE06": 0.29, "DD-r²SCAN": 0.28, "HISS": 0.25, "r²SCAN": 0.28}, "part_of_each_relaxation_energy_from_ions_beyond_the_cell_eV": 0.3, "states": [{"charge": 2, "net_spin_μB": 1, "structure_in_HSE06": "One N lies 0.76 Å from a 3-fold site of O, with 1 S at 1.62 Å and 2 Ga at 1.95 to 2.10 Å. One S lies 0.79 Å from a 3-fold site of O, with 1 N at 1.62 Å, 4 Ga at 2.28 to 2.86 Å and 4 O at 2.83 to 2.91 Å. Those two atoms are 1.62 Å apart.", "relaxation_energy_eV": {"HSE06": 1.23, "DD-r²SCAN": 1.28, "HISS": 1.27, "r²SCAN": 1.09}, "phonon_energy_meV": {"HSE06": 27, "DD-r²SCAN": 29, "HISS": 30, "r²SCAN": 26}, "Huang_Rhys_factor": {"HSE06": 38.0, "DD-r²SCAN": 38.0, "HISS": 36.0, "r²SCAN": 34.0}}, {"charge": 1, "net_spin_μB": 0, "structure_in_HSE06": "One N lies 0.48 Å from a 3-fold site of O, with 1 S at 1.75 Å and 3 Ga at 1.91 to 2.35 Å. One S lies 0.89 Å from a 3-fold site of O, with 1 N at 1.75 Å, 3 Ga at 2.23 to 2.75 Å and 2 O at 2.80 to 2.83 Å. Those two atoms are 1.75 Å apart.", "relaxation_energy_eV": {"HSE06": 1.11, "DD-r²SCAN": 1.14, "HISS": 1.15, "r²SCAN": 1.05}, "phonon_energy_meV": {"HSE06": 25, "DD-r²SCAN": 27, "HISS": 28, "r²SCAN": 25}, "Huang_Rhys_factor": {"HSE06": 36.0, "DD-r²SCAN": 35.0, "HISS": 34.0, "r²SCAN": 34.0}}], "electron_capture": {"reaction": "N_O–S_O(+2) + e⁻ → N_O–S_O(+1)", "centre": "attractive", "energy_released_eV": {"HSE06": 2.43, "DD-r²SCAN": 3.0, "HISS": 2.96, "r²SCAN": 2.06}, "Marcus's_barrier_eV": {"HSE06": 0.34, "DD-r²SCAN": 0.66, "HISS": 0.63, "r²SCAN": 0.23}, "emitted_light_eV": {"HSE06": 1.32, "DD-r²SCAN": 1.86, "HISS": 1.81, "r²SCAN": 1.01}, "its_width_at_0_K_eV": {"HSE06": 0.48, "DD-r²SCAN": 0.49, "HISS": 0.5, "r²SCAN": 0.47}, "absorbed_light_that_frees_the_carrier_eV": {"HSE06": 3.66, "DD-r²SCAN": 4.28, "HISS": 4.23}, "doubts_on_the_cross_section": "With the coupling at N_O–S_O(+2) instead, HSE06 gives 3.6e-21 cm². An attractive centre often captures much faster through its hydrogen-like states.", "direct_multiphonon_cross_section_at_300_K_cm²": {"HSE06": 7.2e-20, "DD-r²SCAN": 9.9e-24, "HISS": 5.1e-23, "r²SCAN": 4.8e-18}, "its_range_among_the_hybrids_in_decades": 3.9, "in_HSE06": {"coupling_eV_per_u½Å": 0.005, "coupling_taken_at": "N_O–S_O(+1)", "Sommerfeld_factor_at_300_K": 15.0, "coefficient_at_300_K_cm³_per_s": 1.6e-12, "cross_section_cm²": {"150 K": 1.9e-20, "450 K": 3.3e-19}, "its_activation_energy_near_300_K_eV": 0.08}}, "hole_capture": {"reaction": "N_O–S_O(+1) + h⁺ → N_O–S_O(+2)", "centre": "repulsive", "energy_released_eV": {"HSE06": 1.78, "DD-r²SCAN": 2.54, "HISS": 2.43, "r²SCAN": 0.96}, "barrier_on_the_curves_eV": {"HSE06": 0.07, "r²SCAN": 0.0}, "Marcus's_barrier_eV": {"HSE06": 0.08, "DD-r²SCAN": 0.37, "HISS": 0.31, "r²SCAN": 0.0}, "emitted_light_eV": {"HSE06": 0.55, "DD-r²SCAN": 1.26, "HISS": 1.16}, "its_width_at_0_K_eV": {"DD-r²SCAN": 0.53, "HISS": 0.54}, "absorbed_light_that_frees_the_carrier_eV": {"HSE06": 2.88, "DD-r²SCAN": 3.68, "HISS": 3.58, "r²SCAN": 2.01}, "doubts_on_the_cross_section": "With the coupling at N_O–S_O(+1) instead, HSE06 gives 1.9e-21 cm². A point charge overstates the repulsion of so heavy or weakly screened a carrier.", "direct_multiphonon_cross_section_at_300_K_cm²": {"HSE06": 2.2e-20, "DD-r²SCAN": 3.4e-23, "HISS": 1.3e-22, "r²SCAN": 1e-19}, "its_range_among_the_hybrids_in_decades": 2.8, "in_HSE06": {"coupling_eV_per_u½Å": 0.013, "coupling_taken_at": "N_O–S_O(+2)", "Sommerfeld_factor_at_300_K": 1.4e-05, "coefficient_at_300_K_cm³_per_s": 1.3e-13, "cross_section_cm²": {"150 K": 4.3e-22, "450 K": 1.5e-19}, "its_activation_energy_near_300_K_eV": 0.13}}, "agreement_between_methods": {"the_level_lies": {"in the gap's lower half": "HSE06, DD-r²SCAN, HISS and r²SCAN"}, "the_lower_barrier_on_the_curves_is": {"the hole's": "HSE06, DD-r²SCAN, HISS and r²SCAN"}, "the_electron's_capture_is": {"inverted": "HSE06, DD-r²SCAN, HISS and r²SCAN"}, "the_hole's_capture_is": {"inverted": "HSE06, DD-r²SCAN and HISS", "not inverted": "r²SCAN"}, "range_of_λ_among_the_hybrids_as_percent_of_its_mean": 4}, "atoms_in_HSE06": {"orbital_that_takes_the_carrier": "By Löwdin's projections at x = 0.5 and one k-point, which can make like atoms differ, it has 44% on N1 (mostly p) and 30% on S1 (mostly p), and 1% on the half of the atoms that is furthest from the defect.", "bonds_and_near_distances_that_change_most_Å_from_+2_to_+1": ["Ga5–N1 2.881 → 2.354", "O2–Ga5 1.915 → 2.061", "N1–S1 1.618 → 1.753", "Ga1–S1 2.862 → 2.747", "Ga6–O1 2.177 → 2.092", "Ga2–N1 2.096 → 2.019"], "columns": "atom | place at x = 0, in Å from the defect's middle | move to x = 1, in Å | moments at x = 0 and 1, in μB | Bader charges likewise", "nearest_atoms": ["N1 | -0.70 0.34 0.23 | -0.11 0.22 0.15 | 0.45 0.00 | -1.37 -1.37", "S1 | 0.70 -0.34 -0.23 | -0.09 0.06 0.00 | 0.32 0.00 | 0.19 -0.32", "Ga1 | -1.65 0.81 -1.40 | -0.02 0.01 0.10 | 0.01 0.00 | 1.93 1.91", "Ga2 | -1.48 -0.78 1.82 | -0.01 0.03 -0.05 | 0.01 0.00 | 2.02 2.00", "Ga3 | 1.93 -0.66 1.66 | -0.04 0.04 -0.10 | 0.02 0.00 | 1.88 1.86", "Ga4 | 1.68 1.01 -1.98 | -0.04 0.01 0.09 | 0.02 0.00 | 1.98 1.96", "Ga5 | -1.51 2.51 1.94 | 0.12 -0.14 -0.17 | 0.01 0.00 | 2.02 2.01", "O1 | 0.39 2.32 2.39 | 0.06 0.03 0.04 | 0.01 0.00 | -1.34 -1.34", "O2 | -1.64 3.93 3.22 | 0.02 -0.05 -0.07 | 0.00 0.00 | -1.35 -1.35", "Ga6 | 0.27 3.92 3.87 | -0.01 -0.03 -0.03 | 0.00 0.00 | 2.05 2.05"]}, "curves_in_HSE06": {"columns": "x | Q in u½Å | the cell's energy in eV above its own minimum, of N_O–S_O(+2) | of N_O–S_O(+1). Brackets mark a point that the curve leaves out, as one charge's electrons are changing their state there or before it, and a dash one that wasn't obtained.", "points": ["-1.55 | -5.30 | 2.602 | (5.338)", "-1.15 | -3.92 | 1.405 | 3.781", "-0.76 | -2.60 | 0.607 | 2.521", "-0.38 | -1.29 | 0.147 | 1.537", "0.00 | 0.00 | 0.000 | 0.811", "0.25 | 0.85 | 0.062 | 0.460", "0.50 | 1.71 | 0.243 | 0.208", "0.75 | 2.56 | 0.536 | 0.053", "1.00 | 3.42 | 0.933 | 0.000", "1.41 | 4.81 | 1.797 | 0.165", "1.76 | 6.02 | (2.711) | 0.661", "2.05 | 7.01 | – | 1.482", "2.30 | 7.87 | – | 2.698"]}, "host_crystal": {"primitive_cell_Å": ["0.0000 3.0398 0.0000", "-1.3888 0.0000 5.6410", "6.1283 -1.5199 0.0022"], "supercell_matrix": [[-2, -2, -1], [-4, 1, 0], [1, -1, -2]], "nearest_image_Å": 12.6, "means_over_directions_in_r²SCAN": {"optical_permittivity": 3.78, "static_permittivity": 11.0, "mean_longitudinal_optical_phonon_meV": 80}, "masses_of_one_band_and_valley_in_HSE06": {"electron": {"density_of_states": 0.27, "harmonic_mean": 0.27}, "hole": {"density_of_states": 3.7, "harmonic_mean": 3.6}}}, "notes_on_the_results": {"notes_with_values_in_HSE06_unless_they_name_another_method": ["N_O–S_O(+2) is never the lowest charge (a negative U), by at least 0.24 eV: +3 and +1 are equal at 1.29 eV from the valence band's edge, though their lowest states and its own aren't all on one kind of site.", "This N_O–S_O(+1) lies 0.73 eV above the lowest that was found at that charge, which lies on site 3 of O's 3 kinds (3 Ga at a mean 1.87 Å in the crystal) and site 3 of O's 3 kinds (3 Ga at a mean 1.87 Å in the crystal). The level between the two charges' lowest states, which needs a change of site, is at 1.05 eV from the valence band's edge."]}, "run_times": ["HSE06 relaxation and search for lower electronic states in our DFT code, 4 runs (170 atoms): 25 to 64 s each on one H100.", "HSE06 in our DFT code: both charges' relaxations, the points of both curves, and the searches for lower electronic states (170 atoms): 200 s on one H100.", "HSE06 relaxation of the perfect supercell, and band edges in the primitive cell, in our DFT code (170 atoms): 19 s on one H200.", "HSE06 electron–phonon couplings with the band edges in our DFT code (170 atoms): 173 s on one H100.", "DD-r²SCAN in our DFT code: both charges' relaxations, the points of both curves, and the searches for lower electronic states (170 atoms): 282 s on one H100.", "DD-r²SCAN relaxation of the perfect supercell, and band edges in the primitive cell, in our DFT code (170 atoms): 17 s on one H200.", "HISS in our DFT code: both charges' relaxations, the points of both curves, and the searches for lower electronic states (170 atoms): 276 s on one H100.", "HISS relaxation of the perfect supercell, and band edges in the primitive cell, in our DFT code (170 atoms): 51 s on one H200.", "r²SCAN in our DFT code: both charges' relaxations, the points of both curves, and the searches for lower electronic states (170 atoms): 1,217 s on 32 vCPUs (AMD EPYC 9755).", "r²SCAN relaxation of the perfect supercell, and band edges in the primitive cell, in our DFT code (170 atoms): 20 s on 32 vCPUs (AMD EPYC)."]}